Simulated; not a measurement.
{"formula": "Ba2Pt4AgGa3", "space_group": "P-4m2", "property": "electric field gradients and quadrupole couplings", "method": {"name": "r²SCAN", "program": "dft", "known_error": "These runs use's own PAW data, which differ from the ground state's."}, "notes": ["The gradients are for atoms at rest. Vzz is the tensor's principal value of largest size. A coupling is the size of eQVzz/h, for the isotope's tabulated quadrupole moment Q (Stone, IAEA, INDC(NDS)-0833, 2021). A site's number counts its element's sites in the structure's order.", "Spin–orbit coupling is left out, which can move the gradients at and beside Pt. In our tests it moved some heavy elements' by next to nothing, and Bi's in Bi₂Se₃ by over half."], "caution": "Some of these results are doubtful; see the notes after them.", "structure": {"cell": {"a": 4.508, "c": 10.49}, "sites": [["Ba", "2g", 0, 0.5, 0.2484], ["Pt", "1a", 0, 0, 0], ["Pt", "1b", 0.5, 0.5, 0], ["Pt", "2g", 0, 0.5, 0.6433], ["Ag", "1c", 0.5, 0.5, 0.5], ["Ga", "1d", 0, 0, 0.5], ["Ga", "2g", 0, 0.5, 0.8855]], "relaxed_in": "r²SCAN", "starting_structure": "a calculated one from the Alexandria database"}, "values": {"sites": {"Ba": {"Vzz_1e21_V_per_m2": -1.65, "asymmetry": 0.07, "isotope": "137Ba", "quadrupole_coupling_size_MHz": 9.43, "highest_NQR_line_MHz": 4.72}, "Pt1": {"Vzz_1e21_V_per_m2": 20.4, "asymmetry": 0.0, "Vzz_axis": "along c"}, "Pt2": {"Vzz_1e21_V_per_m2": 24.3, "asymmetry": 0.0, "Vzz_axis": "along c"}, "Pt3": {"Vzz_1e21_V_per_m2": -18.9, "asymmetry": 0.27, "Vzz_axis": "along c (towards a neighbouring Ga)"}, "Ag": {"Vzz_1e21_V_per_m2": 3.04, "asymmetry": 0.0}, "Ga1": {"Vzz_1e21_V_per_m2": null}, "Ga2": {"Vzz_1e21_V_per_m2": -4.39, "asymmetry": 0.16, "isotope": "69Ga", "quadrupole_coupling_size_MHz": 18.1, "highest_NQR_line_MHz": 9.11}}}, "ground_state": {"method": "r²SCAN", "program": "dft", "energy_above_hull_meV_per_atom": 64, "magnetic_order": "none"}, "notes_on_the_results": {"notes": ["In 10²¹ V/m², Vzz comes out as −0.25 (asymmetry 0.00) at Ga1. That isn't given as a value, since it changes much with the k-points.", "By Löwdin's projections in the DFT code, Pt1's d orbitals hold 9.06 electrons, and dxy + dx²−y² − (dxz + dyz)/2 − dz² is −0.09, with z along the axis of Vzz; Pt2's d orbitals hold 9.07 electrons, and dxy + dx²−y² − (dxz + dyz)/2 − dz² is −0.10, with z along the axis of Vzz; Pt3's d orbitals hold 9.14 electrons, and dxy + dx²−y² − (dxz + dyz)/2 − dz² is +0.07, with z along the axis of Vzz. These counts move charge from anions to cations, so they compare only between sites with like neighbours, and to about 0.03 electron. A positive imbalance makes Vzz more positive, but uneven p orbitals, which aren't counted, often outweigh it.", "The gradient at Pt1, Pt2 and Pt3 is what is left of large parts that cancel.", "At Ba, Ag and Ga2, a coarser mesh of k-points may change the gradient by up to a quarter, or by 0.04 × 10²¹ V/m² where it is small.", "We haven't compared a gradient at Pt1, Pt2 and Pt3 with measurement, so the known error doesn't cover it."]}, "run_times": {"this_property": ["r²SCAN single point with electric field gradients (10 atoms, 1,960 k-points): 4.0 min on 4 vCPUs (Intel Xeon).", "r²SCAN single point with electric field gradients on a coarser k-mesh as a check (10 atoms, 864 k-points): 2.0 min on 4 vCPUs (Intel Xeon).", "r²SCAN single point (10 atoms, 432 k-points): 35 s on 4 vCPUs (AMD EPYC).", "Together these used 26 vCPU-minutes."]}}